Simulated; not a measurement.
{"formula": "Pb(OH)Br", "space_group": "Pnma", "property": "effective masses", "method": {"name": "r²SCAN without spin–orbit coupling or phonons, as the bare bands' conductivity masses, averaged over each edge's carriers at 300 K", "program": "The DFT code and BoltzTraP2 26.3.1", "known_error": "Without spin–orbit coupling, masses in compounds of Tl, Pb, Bi, Po or At can be far off, and in our tests on two lead chalcogenides were about four times the measured ones or more."}, "notes": ["A carrier's mass is the harmonic mean over directions.", "The distance to the next band is the least at one k-point, among the states within 0.1 eV of the edge.", "Spin–orbit coupling on its heavy atoms can change the masses markedly.", "Coordinates of k are in the reciprocal axes of the conventional cell.", "The remaining notes are on the crystal's structure and ground state.", "The gap in r²SCAN is typically 20 to 30% too narrow, by our tests.", "With spin–orbit coupling a gap in r²SCAN is usually too narrow, so it needn't be nearer the real one than the gap without."], "caution": "Some of these results are doubtful; see the notes after them.", "structure": {"cell": {"a": 7.447, "b": 4.11, "c": 10.078}, "sites": [["Pb", "4c", 0.1954, 0.25, 0.0822], ["O", "4c", 0.3794, 0.25, 0.4612], ["H", "4c", 0.3018, 0.25, 0.3842], ["Br", "4c", 0.4418, 0.25, 0.8187]], "relaxed_in": "r²SCAN", "starting_structure": "a calculated one from the Materials Project"}, "values": {"electron_mass_mₑ": 0.82, "electron_masses_by_direction_mₑ": {"along b": 0.46, "along a": 0.93, "along c": 2.7}, "electron_density_of_states_mass_mₑ": 1.6, "effective_density_of_conduction_states_at_300_K_per_cm3": 5.2e+19, "conduction_bottom_at": "near k = (0.33, 0, 0)", "distance_to_the_next_conduction_band_eV": 0.03, "hole_mass_mₑ": 1.5, "hole_masses_by_direction_mₑ": {"along b": 1.3, "along c": 1.6, "along a": 1.6}, "hole_density_of_states_mass_mₑ": 3.1, "effective_density_of_valence_states_at_300_K_per_cm3": 1.4e+20, "valence_top_at": "near k = (0.17, 0, 0)", "distance_to_the_next_valence_band_eV": 0.06}, "ground_state": {"method": "r²SCAN", "program": "dft", "energy_above_hull_meV_per_atom": 0, "magnetic_order": "none"}, "notes_on_the_results": {"notes": ["HSE06 puts the valence top near k = (0, 0.31, 0), so the holes' masses may differ from these."]}, "run_times": {"this_property": ["r²SCAN single point with band energies, 6 runs (16 atoms, 36 k-points): from 7 s (bands at 40 k-points) to 16 s (bands at 249 k-points) on 16 vCPUs (AMD EPYC), summing to 74 s.", "r²SCAN single point with band energies (16 atoms, 36 k-points, bands at 2 k-points): 7 s on 4 vCPUs (AMD EPYC).", "BoltzTraP2, band interpolation and Boltzmann transport (16 atoms, 6 bands, 723 irreducible k-points): 16 s on 4 vCPUs (Intel Xeon).", "Together these used 21 vCPU-minutes."]}}